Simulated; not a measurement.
{"formula": "YZnPO", "space_group": "R-3m", "property": "point defect", "of": {"defect": "Mg on Y's site"}, "method": {"name": "r²SCAN supercell at one k-point, searched from several starting structures in PBEsol, relaxed in VASP, given its energies by single points in our DFT code, corrected for its size, and set against HSE06's band edges", "program": "VASP 6.6.1 for the supercells' structures, with our DFT code for their energies, our DFT code for the band edges and the permittivity, and pydefect 0.10.1 for the correction", "known_error": "Twenty-four acceptors' levels were 0.26 eV from measured ones on average, and mostly too deep; formation energies were 0.5 eV off for Schottky and Frenkel pairs, nearly all in halides, and a like calculation of neutral oxygen vacancies was 0.8 eV off. All those tests but the oxygen vacancies' had VASP's energies for the supercells, and not our DFT code's. The cells weren't relaxed again in our DFT code, which would usually change the energies only slightly."}, "notes": ["Charges from +1 to −1 were calculated, in a supercell of 56 atoms whose images lie 10.3 Å apart. There, at one mean-value k-point, away from Γ, VASP relaxed eight defect structures with PBEsol, and then, with r²SCAN, the best at each charge that the defect held. A relaxation stops, often at its first step in the second functional, once it is predicted to gain under 4 meV more in the first or 8 meV in the second, and that gain is counted. One that runs out of steps may have up to 50 meV left. The size correction (after Kumagai and Oba) uses a static permittivity of 16 to 21 by axis.", "Only the nearest neighbours are listed, so longer bonds may be left out.", "The remaining notes are on the crystal's structure and ground state.", "The gap in r²SCAN is typically 20 to 30% too narrow, by our tests."], "caution": "The crystal's structure or ground state is in some doubt; see the notes after the results.", "values": {"host_band_gap_eV": 2.04, "stable_charges": [0, -1], "transition_levels": [{"charges": "0/-1", "above_valence_band_eV": 0.02, "below_conduction_band_eV": 2.02, "kind": "shallow acceptor"}], "formation_energy_with_fermi_level_at_valence_band_top_eV": {"0": 1.71, "-1": 1.73}, "formation_energy_with_fermi_level_in_mid_gap_eV": 0.71, "growth_for_these_energies": {"favours_the_defect": "most", "chemical_potentials_from_elements_at_0_K_eV": {"Mg": -1.65, "Y": -3.47}, "in_equilibrium_with": ["solid MgO from the Materials Project", "solid ZnP₂ from the Materials Project", "solid Zn₃P₂ from the Materials Project"]}}, "structure": {"cell": {"a": 3.875, "c": 30.299}, "sites": [["Y", "6c", 0, 0, 0.1203], ["Zn", "6c", 0, 0, 0.3037], ["P", "6c", 0, 0, 0.3877], ["O", "6c", 0, 0, 0.1945]], "relaxed_in": "r²SCAN", "starting_structure": "a calculated one from the Materials Project"}, "ground_state": {"method": "r²SCAN", "program": "our DFT code", "energy_above_hull_meV_per_atom": 0, "magnetic_order": "none"}, "notes_on_the_results": {"notes": ["Aligned by the mean electrostatic potential, HSE06's valence-band top lies 0.29 eV below r²SCAN's, and its conduction-band bottom 0.18 eV above r²SCAN's, whose gap is 1.57 eV with the supercell's settings. Unless it is said below, a deep level stays put while those edges move, so its depth changes by that edge's shift.", "The formation energies and levels are from single points in our DFT code with r²SCAN, at the same k-point, on the structures that VASP relaxed: the perfect cell's and the defect's at a charge of −1. The elements' energies are our DFT code's too, as the chemical potentials are. The structures, the spins, the orbitals that decide which states count and the band masses are VASP's. So are r²SCAN's own gap and band edges above.", "The level (0/−1) is shallow: no deeper state of its hole was found by a search that began in PBEsol, and a hydrogen-like model with a calculated band mass of 0.53 free-electron masses binds it by roughly 0.023 eV.", "At a charge of −1, it has 4 O at 2.04 to 2.23 Å and 3 P at 3.17 Å, where Y had 4 O at 2.25 to 2.31 Å and 3 P at 3.00 Å, and lies 0.3 Å off the site.", "O₂ is taken as no richer than at 1000 K and 1 bar, and all else is at 0 K. With the Fermi level less than 0.32 eV below the conduction-band bottom its energy is below zero, so it would form until it had pushed the Fermi level back.", "The remaining notes are on the crystal's structure and ground state.", "Learned potentials relaxed some other structures of this formula and put them higher, and DFT didn't calculate them, so one may still be lower."]}, "run_times": {"this_property": ["Our DFT code, r²SCAN single point, 3 runs: from 6 s (8 atoms, 100 k-points) to 22 s (56 atoms, 1 k-point, charged cell) on 4 vCPUs, summing to 38 s.", "Our DFT code, HSE06 single point with band energies (8 atoms, 100 k-points, bands at 2 k-points): 32 s on 16 vCPUs (AMD EPYC).", "Our DFT code, r²SCAN single point with band energies (8 atoms, 169 k-points, bands at 4 k-points): 7 s on 4 vCPUs (AMD EPYC).", "Our DFT code, r²SCAN DFPT Γ-point phonons, permittivity and Born charges with their ground state (8 atoms, 121 k-points, further k-points of its own for the field's response): 25 s on 16 vCPUs (AMD EPYC).", "pydefect, finite-size charge corrections, 7 runs: 2 to 3 s each on 4 vCPUs (AMD EPYC), summing to 19 s.", "Its runs, timed or not, include those on the perfect crystal, and any on an element, but not those behind its hull of competing phases."]}}